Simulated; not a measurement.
{"formula": "CaCd2P2", "space_group": "P-3m1", "property": "electric field gradients and quadrupole couplings", "method": {"name": "r²SCAN", "program": "dft", "known_error": "In our tests on 74 crystals, 83 quadrupole couplings of various elements lay typically 10% from the measured ones, and within 25% four times in five, though small ones can be far off."}, "notes": ["The gradients are for atoms at rest. Vzz is the tensor's principal value of largest size. A coupling is the size of eQVzz/h, for the isotope's tabulated quadrupole moment Q (Stone, IAEA, INDC(NDS)-0833, 2021).", "The remaining notes are on the crystal's structure and ground state.", "The gap in r²SCAN is typically 20 to 30% too narrow, by our tests."], "values": {"sites": {"Ca": {"Vzz_1e21_V_per_m2": 0.46, "asymmetry": 0.0, "Vzz_axis": "along c", "isotope": "43Ca", "quadrupole_coupling_size_MHz": 0.455, "highest_NQR_line_MHz": 0.098}, "Cd": {"Vzz_1e21_V_per_m2": 3.95, "asymmetry": 0.0}, "P": {"Vzz_1e21_V_per_m2": -0.086, "asymmetry": 0.0}}}, "structure": {"cell": {"a": 4.288, "c": 7.043}, "sites": [["Ca", "1a", 0, 0, 0], ["Cd", "2d", "1/3", "2/3", 0.3617], ["P", "2d", "1/3", "2/3", 0.7592]], "relaxed_in": "r²SCAN", "starting_structure": "a measured one from the Crystallography Open Database"}, "ground_state": {"method": "r²SCAN", "program": "dft", "energy_above_hull_meV_per_atom": 0, "magnetic_order": "none"}, "run_times": {"this_property": ["r²SCAN single point with electric field gradients (5 atoms, 450 k-points): 6 s on 4 vCPUs (AMD EPYC)."]}}